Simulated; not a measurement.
{"what": "Modifying a surface, as before an etch: added H, on a rearranged form of bare β-Si₃N₄(0001)", "coverage": "14 H atoms in the cell, which is 9.3 per nm², or 14/3 for each (1×1) cell of the unreconstructed face", "series": "The coverage changes, through 4, 6, 8, 14, 18 and 28 in the cell.", "method": "Plane-wave PAW DFT in our DFT code, with a smooth cutoff centred on 570 eV, a Γ-centred 2×2 mesh, a dipole correction, and Gaussian smearing of 0.02 eV, extrapolated to zero. Slabs and gases were relaxed in r²SCAN+rVV10. RPBE, rev-vdW-DF2 and HSE06 are single points on the r²SCAN+rVV10 structures and lattice, and of those only rev-vdW-DF2 has dispersion. The cell keeps the untreated lattice, so a modified layer can be strained. Energies have no zero-point, thermal or spin–orbit terms, and none is a barrier. Each slab's energy had a search for lower electronic states, spin-polarised ones included (a lighter one in HSE06). Each gas is the lowest of a few shapes, in each functional's own lowest spin, which needn't be the measured ground state.", "starting_surface": "H₁₈N₆₀Si₄₅, over 149.9 Å². The slab was cut from the bulk crystal, with five atomic planes. Its lowest layers are held at the bulk's places, and their cut bonds are capped with H. Its top was annealed with the learned potential PET-MAD-S 1.6, and r²SCAN+rVV10 then chose among several forms. This is the cleaved face, whose threefold Si and twofold N atoms have states in the gap. The crystal's own narrow channels run straight through the slab, to its held back. All that, and any count in its name, describes the surface as it was first made. A further search with nothing added, on learned potentials and then in DFT, found a rearranged form, which is the start here. Its energy against the first, in eV a cell, is -1.51 in r²SCAN+rVV10, -1.93 in RPBE and -1.71 in rev-vdW-DF2. Back bonds broken: 3 Si–N. New ones: 9 Si–N. Pairs of tetrahedra that share an edge, which may be unusually reactive: 9, against 0 at first. Atoms other than H, N, O, S and halogens that lie over 1.2 Å from the first places that they best match: 3 Si (up to 2.2 Å). A real surface needn't have this form.", "search": "Basin hopping with short anneals, on the learned potentials PET-MAD-XS and PET-MAD-S (1.6), which have no spin, tried 10,684 structures, with the added atoms on the surface, in its bonds and beneath it. From the lowest, 200 more were tried on another learned potential. The lowest from a search that began on the surface as it was first made was a start and a candidate too. The surface's own atoms could move, but none was added or lost. A structure didn't count if a molecule had come off (but for a hydride that hydrogen bonds hold), if two like added atoms had bonded, if one lay among the held atoms, or if it stood over 6 Å above the starting top. DFT calculated 21 of them and relaxed 6, with PET-MAD-S choosing the optimiser's steps. The lowest in this cell needn't be the real surface's form, nor one that it can reach.", "known_errors": "This surface's values haven't been checked against measurements. On elemental metals, r²SCAN+rVV10 overbound 14 measured adatoms by a mean 12% of their bonds (0.41 eV), and RPBE erred by 5%. Against nine measured enthalpies of reactions among main-group gases, the bare electronic energies were off by a mean 2% (0.16 eV) in r²SCAN+rVV10, 8% in RPBE, 5% in rev-vdW-DF2 and 2% in HSE06. Against four of tungsten's fluorides, which also lack spin–orbit coupling, r²SCAN+rVV10 overbound by a mean 7% (0.9 eV). Removal energies haven't been checked against measurements, and aren't etch rates. They can jump by several eV between coverages, with how well the hole heals. Of about 1,600 whose remaining atoms another calculation also reached, a fifth were over 10% lower with the rest in its lowest known form. RPBE's removal energies can be far below the others'. In one test each on Si, TiN and HfO₂, relaxing the slabs in RPBE at its own volume raised them by 1, 5 and 19% (up to 0.65 eV), which closed under a fifth of that difference. A second search, twice as hard and from another seed, ended over 0.05 eV a cell above or below the first in 3 of 78 plain overlayers, and in 33 of 76 rebuilt layers. Those 33 differed by a median 3% of the mean reaction energy (0.04 eV), and four by over 10%. On the same structures and one k-point, VASP differed from our DFT code by a mean 0.7% in both 173 reaction energies (0.01 eV) and 100 removal energies (0.03 eV). Lower structures can still have been missed. A rebuilt layer's shift of levels depends on the structure that its search ended in, which all the methods share. In 76 such layers a second search moved it by a mean 22% (0.24 eV) in r²SCAN+rVV10, and by up to 2 eV, with a change of sign. It moved 78 plain overlayers' shifts by a mean 4%, and seven of those by 0.05 to 0.5 eV.", "lowest_structure_in_r²SCAN+rVV10": "Back bonds broken in the cell: 9. Added atoms that lie beneath a neighbour, other than H on N, O or a halogen: 0. Atoms other than H, N, O, S and halogens that lie over 1.2 Å from the starting places that they best match: 3 Si (up to 2.2 Å). New bonds among the surface's own atoms: 3 Si–N. These changes count from the rearranged start. Of the back bonds of the surface as it was first made it breaks fewer (none), so some may only undo that rearrangement.", "reaction_energies_eV (negative is downhill)": [{"reaction": "1/2 H₂(g) → H(surface)", "mean_from_the_starting_surface": {"r²SCAN+rVV10": -1.29, "RPBE": -1.03, "rev-vdW-DF2": -1.16, "HSE06": -1.27}, "methods_on_its_sign": "they agree", "mean_from_8_to_14_in_the_cell": {"r²SCAN+rVV10": -1.25, "RPBE": -0.91, "rev-vdW-DF2": -1.12, "HSE06": -1.17}}, {"reaction": "H(g) → H(surface)", "mean_from_the_starting_surface": {"r²SCAN+rVV10": -3.62, "RPBE": -3.32, "rev-vdW-DF2": -3.59, "HSE06": -3.53}, "methods_on_its_sign": "they agree"}], "taking_off_an_atom": {"about": "The energy to take one atom of the surface into the gas, alone or with ligands from within 5 Å. PET-MAD-S ranked up to 12 unlike atoms that have enough within that reach, mostly with only their own and the nearest others, and DFT relaxed what the easiest of those left behind. That had no further search, so each value is an upper bound on its reaction's energy in this cell. A lone atom was taken from a modified site. Bonds and moves are net changes, since a like atom can drop into the hole. Only these products were tried.", "from_this_surface": [{"leaves_as": "NH₃(g)", "its_unpaired_electrons_in_r²SCAN+rVV10": 0, "energy_eV": {"r²SCAN+rVV10": 5.45, "RPBE": 4.24, "rev-vdW-DF2": 5.07, "HSE06": 5.18}, "methods_on_the_sign": "they agree", "bonds_cut": {"Si–N": 2, "Si–H": 2}, "net_bonds_gained_by_the_rest": {"Si–Si": 1}, "its_ligands": "It had 1 of its 3 ligands, and took 2 from other atoms.", "atoms_tried": 12, "largest_move_of_the_rest_Å": 0.48}]}, "the_modified_layer": {"about": "All in r²SCAN+rVV10, as means over each group. For the surface's own atoms, two numbers are the values before and after the modification. Bonds are judged by distance. A back bond joins two of the starting surface's atoms, other than H and terminal groups, and counts as broken once it's 25% longer or another atom has gone into it. ICOHP (more negative for a stronger covalent bond, and not a bond energy) and the bond order ICOBI come from our DFT code's own, still provisional projection, and compare only between bonds of the same elements. Bader's charges are left out where their basins are in doubt. Löwdin's depend on the projection, and show only trends.", "added_atoms": [{"atoms": "7 H, bonded to 1 N", "height_over_those_Å": 0.83, "Bader_charge_e": 0.39, "Löwdin_charge_e": 0.33, "H–N": {"length_Å": 1.012, "ICOHP_eV": -8.71, "ICOBI": 0.86}}, {"atoms": "7 H, bonded to 1 Si", "height_over_those_Å": 1.17, "Bader_charge_e": -0.72, "Löwdin_charge_e": -0.14, "H–Si": {"length_Å": 1.476, "ICOHP_eV": -6.47, "ICOBI": 0.87}}], "lowest_and_highest_added_atom_over_the_starting_top_Å": [0.27, 0.74], "mean_distance_to_the_nearest_like_added_atom_Å": {"H": 2.38}, "the_surface's_atoms": [{"atoms": "7 N, bonded to 1 H of the added atoms", "rise_Å": 0.04, "Bader_charge_e": [-2.34, -1.99], "change_of_Löwdin_charge_e": 0.01, "back_bonds_an_atom": {"before": 3.0, "kept": 2.0, "broken": 1.0}, "kept_back_bonds": {"to": "Si", "length_Å": [1.745, 1.717], "ICOHP_eV": [-8.03, -8.35], "ICOBI": [0.823, 0.824]}}, {"atoms": "7 Si, bonded to 1 H of the added atoms", "rise_Å": 0.24, "Bader_charge_e": [3.09, 3.13], "change_of_Löwdin_charge_e": -0.16, "back_bonds_an_atom": {"before": 3.6, "kept": 2.7, "broken": 0.9, "new": {"N": 0.3}}, "kept_back_bonds": {"to": "N", "length_Å": [1.721, 1.73], "ICOHP_eV": [-8.58, -7.84], "ICOBI": [0.924, 0.802]}}], "broken_back_bonds_in_the_cell": 9}, "levels_eV": {"about": "The edges are the highest filled and lowest empty levels on the mesh, from the vacuum over the top face. The whole slab's are often states of its untreated back, so the upper half's take only levels with a third or more of their weight above about the starting slab's middle, and can jump by 1 eV or more as a level crosses that share. They are a thin slab's, which may be surface states, and aren't the bulk's ionisation energy or electron affinity.", "edges": {"r²SCAN+rVV10": {"before": {"whole_slab": [-6.38, -3.11], "upper_half": [-6.38, -3.11]}, "after": {"whole_slab": [-5.37, -2.07], "upper_half": [-5.37, -2.07]}}, "HSE06": {"before": {"whole_slab": [-6.97, -2.82], "upper_half": [-6.97, -2.82]}, "after": {"whole_slab": [-5.93, -1.75], "upper_half": [-5.93, -1.75]}}}, "rise_of_the_vacuum_level_over_the_held_atoms'_potential": {"r²SCAN+rVV10": -1.14, "RPBE": -1.1, "rev-vdW-DF2": -1.15, "HSE06": -1.18}}, "other_structures": {"others_that_r²SCAN+rVV10_relaxed_to_within_0.01_to_0.2_eV_a_cell": 2}, "structure": {"about": "Relaxed in r²SCAN+rVV10, in Cartesian Å, and without its 60 deepest atoms.", "cell": [[13.158, 0.0, 0.0], [-6.579, 11.395, 0.0], [0.0, 0.0, 27.0]], "added": ["H 0.22 5.24 10.23", "H 1.94 8.97 10.23", "H 6.79 8.99 10.19", "H 4.34 4.82 10.19", "H 6.80 1.37 10.18", "H 8.58 5.22 10.17", "H -2.21 8.64 10.17", "H 4.61 1.94 9.81", "H -0.62 10.29 9.80", "H 2.66 6.79 9.80", "H -2.04 5.72 9.79", "H -3.85 10.52 9.78", "H 9.26 2.97 9.78", "H 5.98 6.60 9.76"], "others": ["N 8.78 0.01 9.22", "N 2.17 3.78 9.20", "N -4.39 7.62 9.16", "Si 1.10 5.19 9.06", "Si 1.55 9.76 9.05", "Si 7.69 8.98 9.03", "N -0.24 2.36 9.02", "Si 7.71 1.38 9.02", "Si 3.90 4.04 9.01", "Si -2.69 7.85 9.01", "Si 8.13 6.02 9.01", "N 4.57 9.99 9.00", "N -4.46 10.39 8.98", "N 4.61 2.49 8.96", "N 2.16 6.53 8.96", "N 8.71 2.76 8.96", "N -0.15 9.99 8.96", "N -1.98 6.29 8.96", "N 6.42 6.18 8.95", "Si 3.82 11.38 8.74", "Si 1.34 2.39 8.74", "N 4.39 0.00 7.68", "N 10.96 3.80 7.64", "N 4.39 7.59 7.63", "Si -1.17 2.40 7.63", "Si 5.08 9.20 7.62", "Si -3.91 11.21 7.58", "Si -1.51 5.38 7.57", "Si 5.08 1.59 7.57", "Si -1.16 10.00 7.57", "Si 2.68 7.40 7.57", "Si 5.41 6.21 7.56", "Si 9.24 3.61 7.56", "N 0.22 5.19 7.56", "N 1.97 8.99 7.56", "N 6.80 9.00 7.55", "N 6.80 1.39 7.54", "N 4.38 4.81 7.54", "N -2.20 8.62 7.54", "N 8.55 5.20 7.54", "N 2.01 1.42 7.52", "N 10.91 1.04 7.52", "N 2.19 11.39 6.12", "N 2.18 3.80 6.12", "N -4.40 10.40 6.11", "N -0.23 2.38 6.11", "N -4.39 7.60 6.11", "N 2.17 6.60 6.11", "N 4.62 2.41 6.11", "N -1.95 6.22 6.11", "N -0.22 9.99 6.10", "Si 7.73 8.99 6.10", "Si 1.15 5.20 6.10", "Si 1.51 9.80 6.10", "N 8.75 2.80 6.10", "N 6.36 6.18 6.10", "N 4.62 10.01 6.10", "Si -2.67 7.80 6.10", "Si 3.91 4.00 6.10", "Si 7.74 1.39 6.10", "Si 8.09 6.01 6.09", "Si 10.49 0.19 6.06", "Si 1.49 2.22 6.06"]}, "run_times": ["r²SCAN+rVV10 relaxation of the starting surface in our DFT code, with other functionals' single points, 2 runs (123 atoms): 472 to 1,099 s each on 16 vCPUs (AMD EPYC, Intel Xeon).", "r²SCAN+rVV10 relaxations of a gas in our DFT code, with other functionals' single points, 3 runs (1 to 4 atoms): 29 to 164 s each on 8 vCPUs (AMD EPYC).", "relaxations with the treatment undone, on the learned potential PET-MAD-S (1.6): 34 s on 16 vCPUs (AMD EPYC).", "HSE06 single points in our DFT code, from r²SCAN+rVV10's states, 2 runs (123 to 137 atoms): 32 to 53 s each on one H100.", "basin hopping on the learned potentials PET-MAD-XS and PET-MAD-S (1.6), 3 runs (137 atoms): 3,471 to 3,661 s each on 16 vCPUs (AMD EPYC, Intel Xeon).", "random changes to structures, with no calculation: 11 s on 4 vCPUs (Intel Xeon).", "relaxations with a learned potential, and not DFT (137 atoms): 23 s on one shared H100.", "r²SCAN+rVV10 relaxations of a coverage's candidates in our DFT code, with other functionals' single points (137 atoms): 2,763 s on 16 vCPUs (Intel Xeon).", "r²SCAN+rVV10 relaxations of the surfaces that products leave behind, in our DFT code, with other functionals' single points (133 atoms): 3,069 s on 16 vCPUs (AMD EPYC)."]}